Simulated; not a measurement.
{"material": "amorphous SiO₂/largely crystalline HfO₂ with an oxide layer of 50% B and 50% Bi", "family": "dipole layers between amorphous silica and largely crystalline hafnia", "design": {"dopant": "Bi", "codopant": "B", "share": 50}, "added_cations_1e14_per_cm2": {"B": 3.63, "Bi": 3.63}, "method": "Learned potentials made this structure. NEP89 quenched the two films, and PET-MAD relaxed them, and then, with every mass set to 25 u, melted the middle of the stack at 5000 K, held it at 3200 K for 4.5 ps, cooled it to 1400 K in 9 ps and then to 100 K, and relaxed it. r²SCAN at 500 eV (PAW, Γ point, dipole correction) then relaxed it for up to 12 steps, towards 0.12 eV/Å. Atoms tagged 0 stayed where the potentials put them, and those tagged 2 moved as one body. The undoped stacks' and crystalline oxides' values were calculated beforehand in the DFT code, with the same PAW files. A threshold shift is the vacuum step of a blank, which is the same stack with a layer of HfO₂, less this stack's.", "check_against_measurements": "This method missed its check: for six elements, differences between mean shifts were 0.32 V off, where 0.25 was allowed and predicting no change gives 0.44. That supports a large change's direction, and not its size. The other quantities are unchecked. No measured shift was compared for B. No measured shift was compared for Bi.", "limits": "There is no silicon channel, gate metal or fixed charge, and the layer was put at the interface by hand. The potentials have no explicit long-range electrostatics. PET-MAD's energies favour large dipoles more than r²SCAN's do, so it probably exaggerates differences between layers. The slab's free faces can set its gap. The melt's height is fixed by an assumed volume for each oxide, which the added thickness mostly repeats.", "note": "This is one small glass. Its step scatters from glass to glass by 0.6 to 1.2 V, depending on the layer, so only the mean of many is a prediction. A state's shares are as the DFT code divides it among the atoms, and another division would give other shares.", "zero_of_the_shifts": "The blank only adds HfO₂ to HfO₂, which should shift nothing, yet its vacuum step lies 0.26 ± 0.05 V from that of the stack with no layer, for an unknown cause. So the zero of these shifts is unsure by about that much, and those from the blank were mostly more negative than the measured ones.", "threshold_shift_of_all_cells_V": {"mean": -0.601, "standard_error": 0.066, "cells": 128, "mean_from_the_stack_with_no_layer": -0.336}, "r2SCAN": {"vacuum_step_hafnia_less_silica_eV": -1.186, "slab_gap_eV": 3.34, "highest_filled_state_shares": {"Si": 0.0, "O": 0.95, "Hf": 0.04, "Bi": 0.0, "B": 0.0}, "lowest_empty_state_shares": {"Si": 0.02, "O": 0.42, "Hf": 0.01, "Bi": 0.54, "B": 0.01}, "threshold_shift_V": -0.646, "largest_force_left_eV_per_angstrom": 0.065, "dopants": {"B": {"effective_coordination_number": 3.16, "oxygen_bond_angstrom": 1.397, "share_of_its_oxygens_on_Si": 0.58, "share_of_its_oxygens_on_Hf": 0.25}, "Bi": {"effective_coordination_number": 3.49, "oxygen_bond_angstrom": 2.19, "share_of_its_oxygens_on_Si": 0.5, "share_of_its_oxygens_on_Hf": 0.5}}, "Si_O_Si_bridges": 38, "oxygens_on_one_Si": 20, "O_O_bonds": 0}, "structure_from_the_learned_potentials": {"cell_angstrom": [10.5, 10.5, 29.0], "elements": "Si O O O O Si O Si O O O O O O O O Si O O O O Si Si O Si Si Si Si O O O O O O O O O Si O O O Si Si O O O Si O Si Si Si Si O O Si O O O O O O O Si Si O O Si Si O Si O O Hf O O O Hf O O Hf O Hf Hf Hf O O O Hf Hf Hf O O O O O O O O O O O Hf O Hf Hf O O O Hf Hf O Hf O Hf O O O O O Hf Hf O O O O O Hf O O O O Hf Hf O Hf O O O O O O O Hf Hf O O Bi B O O Bi O O B B Bi O B O O Bi O O O", "tags": "11111001100110100000000001110111011111111100100110011011011010110000000121211111112121121212121212212222112111111121222221222111221221112222122211111111111111111111", "positions_angstrom": [[2.03, 9.317, 11.032], [6.471, 4.412, 11.489], [5.773, 1.644, 15.068], [2.843, 7.946, 10.642], [3.961, 0.047, 10.154], [8.188, 0.898, 6.699], [1.486, 5.811, 5.05], [1.011, 1.55, 15.764], [2.069, 6.053, 12.21], [5.612, 6.841, 7.046], [10.018, 4.666, 8.309], [8.268, 2.581, 10.618], [0.177, 2.681, 11.799], [2.063, 1.444, 7.67], [8.928, 8.999, 10.014], [3.98, 1.221, 5.721], [5.26, 0.381, 6.292], [0.76, 6.857, 7.365], [5.217, 0.581, 7.892], [10.128, 4.132, 5.803], [8.543, 2.496, 7.026], [6.962, 6.324, 7.845], [1.515, 7.2, 5.959], [6.756, 0.891, 5.887], [4.861, 9.972, 9.001], [2.677, 6.33, 10.717], [9.695, 1.826, 10.832], [6.483, 0.977, 13.79], [9.312, 0.175, 5.725], [1.443, 0.058, 16.265], [7.168, 2.128, 12.882], [6.01, 7.03, 11.387], [3.102, 7.544, 6.173], [5.304, 0.211, 12.991], [9.897, 1.788, 15.89], [2.657, 10.122, 12.282], [6.284, 9.45, 9.639], [4.888, 8.289, 16.462], [1.55, 10.27, 9.806], [10.369, 1.606, 9.344], [6.416, 5.581, 9.182], [6.852, 2.814, 11.42], [1.259, 4.335, 5.763], [4.125, 8.691, 8.308], [1.607, 5.762, 9.634], [7.865, 5.227, 6.98], [2.407, 1.551, 6.04], [0.588, 8.743, 11.572], [9.389, 7.531, 13.774], [0.943, 5.465, 8.186], [9.067, 4.085, 7.058], [7.727, 9.156, 8.971], [5.526, 2.104, 10.88], [0.387, 9.993, 7.589], [9.598, 9.311, 11.41], [7.834, 2.614, 16.579], [1.448, 0.438, 5.344], [9.485, 0.409, 11.634], [2.782, 2.696, 12.27], [7.754, 7.709, 8.278], [4.091, 5.539, 10.547], [8.077, 10.421, 8.044], [5.733, 5.619, 10.656], [1.328, 2.931, 12.922], [0.643, 8.482, 5.406], [5.111, 9.277, 5.968], [0.287, 9.986, 5.966], [4.492, 8.036, 6.851], [2.027, 2.975, 5.306], [0.948, 0.635, 8.59], [1.867, 4.512, 7.266], [7.527, 4.206, 14.533], [8.486, 9.729, 22.412], [6.293, 8.99, 16.617], [4.605, 9.722, 23.898], [3.523, 6.072, 20.223], [9.967, 0.87, 19.867], [6.3, 1.136, 18.31], [6.394, 4.359, 18.279], [4.574, 7.895, 19.836], [6.029, 6.389, 19.82], [7.687, 6.151, 18.57], [0.651, 0.968, 23.509], [2.434, 9.946, 18.321], [7.371, 0.98, 22.128], [8.847, 5.912, 20.21], [9.034, 4.236, 18.249], [5.902, 0.975, 23.522], [3.994, 1.141, 11.777], [3.243, 6.213, 22.418], [8.439, 10.109, 20.155], [1.796, 9.715, 23.936], [8.203, 7.992, 18.336], [4.605, 6.217, 23.899], [1.245, 4.978, 18.715], [1.797, 6.212, 23.936], [8.385, 10.493, 16.32], [7.05, 6.229, 23.95], [1.8, 2.714, 23.935], [1.927, 6.976, 16.303], [4.655, 4.472, 21.934], [0.653, 7.966, 23.513], [4.651, 0.97, 21.937], [0.652, 4.465, 23.512], [2.352, 3.019, 18.549], [9.152, 8.644, 14.979], [4.608, 2.724, 23.891], [3.484, 9.879, 20.24], [7.462, 2.723, 18.778], [2.668, 6.253, 17.974], [3.593, 9.31, 16.687], [4.881, 1.006, 19.799], [3.426, 1.215, 18.347], [10.177, 4.389, 19.875], [9.898, 0.98, 21.925], [3.524, 2.836, 20.269], [9.902, 7.974, 21.929], [4.655, 7.965, 21.94], [9.855, 9.729, 23.883], [5.902, 4.475, 23.524], [8.488, 6.228, 22.417], [0.748, 2.567, 19.674], [7.373, 7.977, 22.132], [7.051, 2.726, 23.944], [7.048, 9.726, 23.941], [5.787, 9.458, 19.417], [4.963, 4.536, 19.826], [2.655, 8.01, 18.888], [2.124, 0.965, 22.121], [9.856, 6.223, 23.89], [8.788, 2.742, 20.326], [8.486, 2.729, 22.413], [3.241, 9.716, 22.419], [4.662, 7.101, 17.578], [7.452, 9.763, 18.269], [4.434, 7.926, 14.884], [9.9, 4.477, 21.928], [2.129, 7.964, 22.128], [7.373, 4.482, 22.133], [2.125, 4.465, 22.122], [0.687, 10.135, 19.058], [9.859, 2.725, 23.885], [5.904, 7.972, 23.526], [3.241, 2.717, 22.414], [6.105, 6.043, 14.099], [6.017, 2.747, 20.219], [5.952, 3.538, 15.857], [7.328, 5.519, 14.164], [8.933, 1.235, 18.113], [0.926, 4.463, 13.515], [6.028, 7.989, 13.213], [8.478, 6.212, 13.851], [0.386, 6.855, 13.704], [1.108, 5.765, 13.116], [8.81, 1.367, 16.665], [2.278, 8.65, 15.054], [3.748, 4.45, 18.098], [8.366, 9.796, 15.122], [7.939, 5.845, 16.564], [8.824, 8.36, 12.498], [9.294, 4.408, 16.053], [7.606, 10.292, 14.103], [1.259, 1.905, 14.194], [1.699, 2.671, 16.696]]}, "structure_after_r2SCAN": {"cell_angstrom": [10.5, 10.5, 29.0], "elements": "Si O O O O Si O Si O O O O O O O O Si O O O O Si Si O Si Si Si Si O O O O O O O O O Si O O O Si Si O O O Si O Si Si Si Si O O Si O O O O O O O Si Si O O Si Si O Si O O Hf O O O Hf O O Hf O Hf Hf Hf O O O Hf Hf Hf O O O O O O O O O O O Hf O Hf Hf O O O Hf Hf O Hf O Hf O O O O O Hf Hf O O O O O Hf O O O O Hf Hf O Hf O O O O O O O Hf Hf O O Bi B O O Bi O O B B Bi O B O O Bi O O O", "tags": "11111001100110100000000001110111011111111100100110011011011010110000000121211111112121121212121212212222112111111121222221222111221221112222122211111111111111111111", "positions_angstrom": [[2.087, 9.336, 11.019], [6.462, 4.398, 11.475], [5.892, 1.727, 15.159], [2.881, 7.961, 10.61], [3.973, 0.043, 10.166], [8.188, 0.898, 6.699], [1.486, 5.811, 5.05], [1.211, 1.733, 15.849], [1.991, 6.154, 12.195], [5.612, 6.841, 7.046], [10.018, 4.666, 8.309], [8.334, 2.625, 10.668], [0.271, 2.69, 11.814], [2.063, 1.444, 7.67], [8.94, 9.023, 10.02], [3.98, 1.221, 5.721], [5.26, 0.381, 6.292], [0.76, 6.857, 7.365], [5.217, 0.581, 7.892], [10.128, 4.132, 5.803], [8.543, 2.496, 7.026], [6.962, 6.324, 7.845], [1.515, 7.2, 5.959], [6.756, 0.891, 5.887], [4.861, 9.972, 9.001], [2.671, 6.356, 10.717], [9.764, 1.868, 10.842], [6.548, 1.044, 13.861], [9.312, 0.175, 5.725], [1.626, 0.245, 16.366], [7.202, 2.213, 12.943], [6.038, 7.012, 11.436], [3.102, 7.544, 6.173], [5.351, 0.274, 13.089], [10.116, 2.019, 16.037], [2.711, 10.122, 12.289], [6.286, 9.442, 9.632], [5.087, 8.538, 16.577], [1.567, 10.291, 9.806], [10.397, 1.64, 9.339], [6.405, 5.603, 9.191], [6.898, 2.821, 11.442], [1.259, 4.335, 5.763], [4.125, 8.691, 8.308], [1.622, 5.763, 9.625], [7.865, 5.227, 6.98], [2.407, 1.551, 6.04], [0.64, 8.758, 11.547], [9.407, 7.683, 13.827], [0.943, 5.465, 8.186], [9.067, 4.085, 7.058], [7.735, 9.156, 8.975], [5.621, 2.033, 10.896], [0.387, 9.993, 7.589], [9.664, 9.356, 11.389], [8.027, 2.803, 16.652], [1.448, 0.438, 5.344], [9.558, 0.448, 11.619], [2.876, 2.703, 12.286], [7.754, 7.709, 8.278], [4.084, 5.556, 10.592], [8.077, 10.421, 8.044], [5.73, 5.625, 10.672], [1.422, 2.951, 12.936], [0.643, 8.482, 5.406], [5.111, 9.277, 5.968], [0.287, 9.986, 5.966], [4.492, 8.036, 6.851], [2.027, 2.975, 5.306], [0.948, 0.635, 8.59], [1.867, 4.512, 7.266], [7.727, 4.383, 14.63], [8.728, 10.0, 22.499], [6.489, 9.245, 16.729], [4.847, 9.994, 23.985], [3.747, 6.334, 20.301], [10.175, 1.129, 19.957], [6.477, 1.405, 18.382], [6.617, 4.616, 18.354], [4.805, 8.165, 19.925], [6.253, 6.649, 19.901], [7.907, 6.412, 18.648], [0.894, 1.239, 23.596], [2.628, 10.19, 18.421], [7.613, 1.252, 22.216], [9.076, 6.16, 20.269], [9.254, 4.452, 18.318], [6.145, 1.246, 23.609], [4.066, 1.128, 11.808], [3.485, 6.484, 22.505], [8.655, 10.369, 20.258], [2.038, 9.986, 24.023], [8.406, 8.256, 18.427], [4.848, 6.488, 23.986], [1.453, 5.222, 18.806], [2.04, 6.484, 24.024], [8.6, 10.702, 16.358], [7.293, 6.5, 24.037], [2.043, 2.985, 24.022], [2.104, 7.218, 16.434], [4.898, 4.744, 22.021], [0.896, 8.237, 23.6], [4.894, 1.242, 22.024], [0.895, 4.737, 23.599], [2.569, 3.26, 18.606], [9.322, 8.825, 15.017], [4.851, 2.996, 23.978], [3.7, 10.15, 20.329], [7.667, 2.97, 18.864], [2.871, 6.509, 18.104], [3.799, 9.574, 16.773], [5.084, 1.269, 19.885], [3.623, 1.46, 18.44], [10.394, 4.628, 19.957], [10.14, 1.251, 22.012], [3.736, 3.11, 20.34], [10.145, 8.245, 22.016], [4.898, 8.236, 22.027], [10.098, 10.0, 23.97], [6.144, 4.746, 23.611], [8.731, 6.5, 22.505], [0.958, 2.808, 19.712], [7.616, 8.248, 22.219], [7.294, 2.998, 24.031], [7.29, 9.998, 24.028], [6.011, 9.737, 19.532], [5.184, 4.797, 19.907], [2.864, 8.278, 19.002], [2.367, 1.237, 22.208], [10.099, 6.495, 23.978], [9.006, 2.997, 20.408], [8.729, 3.001, 22.5], [3.484, 9.988, 22.506], [4.865, 7.377, 17.718], [7.665, 10.024, 18.367], [4.621, 8.086, 15.04], [10.142, 4.748, 22.015], [2.371, 8.235, 22.215], [7.615, 4.753, 22.22], [2.367, 4.736, 22.21], [0.877, 10.402, 19.122], [10.101, 2.996, 23.972], [6.146, 8.244, 23.614], [3.483, 2.988, 22.501], [5.985, 5.918, 14.155], [6.239, 3.012, 20.307], [6.123, 3.616, 15.933], [7.286, 5.617, 14.252], [9.097, 1.422, 18.202], [1.005, 4.476, 13.518], [6.126, 7.919, 13.287], [8.174, 6.632, 13.903], [0.268, 6.777, 13.758], [1.079, 5.785, 13.117], [9.004, 1.566, 16.747], [2.478, 8.866, 15.18], [3.958, 4.706, 18.177], [8.516, 9.968, 15.186], [8.208, 6.12, 16.636], [8.893, 8.492, 12.528], [9.499, 4.62, 16.141], [7.685, 10.391, 14.19], [1.39, 1.975, 14.247], [1.946, 2.869, 16.732]]}, "run_times": ["melt and quench of 2 cells with the learned potential PET-MAD, 64 runs (164 atoms): 2,165 to 8,249 s each on 4 vCPUs (AMD EPYC, Intel Xeon).", "r²SCAN relaxation, 128 runs (164 atoms): 113 to 926 s each on 16 vCPUs (AMD EPYC, Intel Xeon).", "HSE06 single point, 4 runs (164 atoms): 850 to 1,168 s each on 16 vCPUs (Intel Xeon)."]}